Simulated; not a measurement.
{"formula": "SrNpBr6", "space_group": "R-3", "property": "band gap", "method": {"name": "HSE06, without phonons or spin–orbit coupling", "program": "dft", "known_error": "We have no test on such magnets, and in our tests on four magnetic dioxides of actinides HSE06 missed the measured gap by 0.3 eV on average."}, "notes": ["The least direct gap is taken within one spin.", "HSE06's band edges were sought on its k-mesh, at points where the ground state's bands lie at or near their edges, and where its own levels pointed to a narrower gap. So a place that symmetry doesn't fix is usually taken from those bands, and is only rough.", "Spin–orbit coupling, which is left out, splits a partly filled f shell, and may change this gap markedly.", "Coordinates of k are in the reciprocal axes of the conventional cell.", "The remaining notes are on the crystal's structure and ground state.", "A partly filled 5f shell has several states in r²SCAN, and a calculation can end in one that is up to 0.1 eV per atom above the lowest, with another gap and another ranking of the magnetic orders.", "The ground state's moments on neptunium are the spins alone, without the orbital moments that spin–orbit coupling brings. The real moments on neptunium, and their order, may be quite different, or they may vanish.", "r²SCAN puts the filled 5f levels of neptunium too high and the empty ones too low, so the real gap may be much wider than r²SCAN's, as it was by 1.5 to 2 eV in our tests of three dioxides.", "r²SCAN+rVV10 can choose the wrong magnetic order, or give one to a crystal that really has none."], "caution": "The crystal's structure or ground state is in some doubt; see the notes after the results.", "structure": {"cell": {"a": 7.01, "c": 19.691}, "sites": [["Sr", "3a", 0, 0, 0], ["Np", "3b", 0, 0, 0.5], ["Br", "18f", 0.029, 0.3371, 0.4198]], "relaxed_in": "r²SCAN+rVV10", "starting_structure": "a calculated one from the Alexandria database"}, "values": {"band_gap_eV": 2.93, "gap_type": "indirect", "valence_top_at": "Γ", "conduction_bottom_at": "zone-boundary point k = (0, 0, 1.5)", "least_direct_gap_eV": 3.04, "least_direct_gap_at": "near k = (0.33, 0, 0.33)", "band_gap_with_spin_orbit_eV": null}, "ground_state": {"method": "r²SCAN+rVV10", "program": "dft", "energy_above_hull_meV_per_atom": 5, "band_gap_eV": 1.55, "band_gap_with_spin_orbit_eV": 1.45, "magnetic_order": "ferromagnetic", "kind_of_order_is_decided_in_this_method": false}, "notes_on_the_results": {"notes": ["Both edges belong to the majority spin.", "HSE06 with spin–orbit coupling isn't set up here for magnets. The change that the coupling makes in r²SCAN+rVV10 would leave a gap of 2.83 eV, but what it does to this partly filled shell there needn't hold in HSE06.", "The remaining notes are on the crystal's structure and ground state.", "The magnetic order is undecided, since the lowest states are too close to rank with confidence. The spins lie 7.0 Å or more apart and hardly couple, so they would be paramagnetic at all but the lowest temperatures.", "The gap depends on the order: in r²SCAN+rVV10 and on the same k-points, another state, with opposed spins and no net moment, has a gap that is 0.09 eV wider."]}, "run_times": {"this_property": ["HSE06 single point with band energies, 2 runs (8 atoms, 3×3×3 k-mesh, bands at 4 k-points, spin-polarised): 68 to 88 s each on 16 vCPUs (Intel Xeon).", "PBEsol+U single point, 6 runs (8 atoms, 2×2×2 k-mesh, spin-polarised): 3 to 46 s each on 4 vCPUs (AMD EPYC), summing to 2.7 min.", "PBEsol+U search for the lowest filling of the orbitals (8 atoms, 2×2×2 k-mesh, spin-polarised, light settings): 17 s on 4 vCPUs (AMD EPYC).", "Together these used 54 vCPU-minutes."]}}